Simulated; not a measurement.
{"formula": "La(SeO4)Cl", "space_group": "C2/m", "property": "band gap", "method": {"name": "HSE06, without phonons or spin–orbit coupling, but for the values that name the coupling", "program": "dft", "known_error": "In our tests on crystals other than halides to which it gave 4 to 6 eV, HSE06 missed 14 measured band gaps by 0.4 eV on average, nearly always too narrow, and 28 edges of absorption by as much, either way."}, "notes": ["Coordinates of k are in the reciprocal axes of the conventional cell."], "values": {"band_gap_eV": 4.96, "gap_type": "indirect, but nearly direct", "valence_top_at": "Γ", "conduction_bottom_at": "zone-boundary point k = (1, 0, 0)", "least_direct_gap_eV": 4.98, "least_direct_gap_at": "zone-boundary point k = (1, 0, 0)", "band_gap_with_spin_orbit_eV": 4.96}, "structure": {"cell": {"a": 10.283, "b": 7.422, "c": 6.891, "beta": 104.22}, "sites": [["La", "4i", 0.2252, 0, 0.1391], ["Se", "4i", 0.3645, 0, 0.7371], ["Cl", "4i", 0.0252, 0, 0.7654], ["O", "4i", 0.2823, 0, 0.5038], ["O", "4i", 0.4749, 0, 0.239], ["O", "8j", 0.1826, 0.3275, 0.1415]], "relaxed_in": "r²SCAN", "starting_structure": "a calculated one from the Alexandria database"}, "ground_state": {"method": "r²SCAN", "program": "dft", "energy_above_hull_meV_per_atom": 0, "band_gap_eV": 3.84, "magnetic_order": "none"}, "notes_on_the_results": {"notes": ["Spin–orbit coupling doesn't change the gap in r²SCAN on this structure, and so is taken not to change HSE06's."]}, "run_times": {"this_property": ["HSE06 single point with band energies (14 atoms, 3×3×3 k-mesh, bands at 7 k-points): 35 s on 16 vCPUs (AMD EPYC).", "r²SCAN+SOC single point with band energies (14 atoms, 45 k-points, with a search for the band edges over many further k-points): 21 s on 16 vCPUs (Intel Xeon).", "Together these used 15 vCPU-minutes.", "Of these, the runs added for a study of the band edges with spin–orbit coupling (methods run: r²SCAN+SOC) used 5.6 vCPU-minutes.", "A calculation may also rest on runs that weren't added for it."]}}